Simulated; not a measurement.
{"formula": "Sr3Ir2C", "space_group": "C2/c", "property": "optical response and colour of a metal", "method": {"name": "r²SCAN", "program": "dft", "known_error": "In our tests on 21 metals, its reflectance near 633 nm missed the measured one by 4 percentage points in the median, but by 19 to 28 in copper, TiN and AuAl₂, and in an earlier test by 38 in VN."}, "notes": ["The spectrum is that of independent particles, without local fields or spin–orbit coupling. The free electrons' damping isn't calculated, but taken as 0.1 eV. The transitions between bands are smeared by 0.1 eV, and their lifetimes, which would smooth peaks and dips, are left out.", "The lowest plasmon is taken as the first energy at which ε₁ rises through zero with an ε₂ under 2, or under 5 if that zero is sharp. The strongest peak of energy loss can lie far higher. Over 8 eV ε₁ often grazes zero, so the plasmon can be many eV wide, and another zero could have counted. Its energy hasn't been tested against measurement."], "values": {"unscreened_plasma_energy_of_free_electrons_eV": 3.22, "least_unscreened_plasma_energy_over_polarisations_eV": 1.48, "polarisation_of_plasmon_and_onset": "in the direction in which the crystal conducts best", "lowest_plasmon_eV": 10.07, "interband_onset_eV": null, "reflectance_percent": {"450 nm": 40, "550 nm": 40, "633 nm": 41, "650 nm": 41}, "permittivity_at_633_nm": {"ε1": 1.2, "ε2": 7.6}, "dip_in_reflectance": {"wavelength_nm": 490, "reflectance_percent": 37}, "interband_ε2": {"0.5 eV": 54, "0.75 eV": 19, "1 eV": 13, "1.25 eV": 10, "1.5 eV": 9.7, "2 eV": 7.5, "3 eV": 8.0, "5 eV": 4.7}, "colour_CIELAB": {"L*": 69, "a*": 2, "b*": 1, "C*": 2}, "sunlight_absorbed_by_an_opaque_piece_percent": 55, "daylight_through_a_10_nm_film_percent": 43, "width_of_hyperbolic_range_eV": 0.0, "absorption_of_a_small_sphere_in_water_um2_per_um3": {"400 to 700 nm": 16, "700 to 1350 nm": 6.8}, "mean_interband_ε2_from_800_to_2500_nm": 17}, "structure": {"cell": {"a": 9.406, "b": 8.826, "c": 7.206, "beta": 100.48}, "sites": [["Sr", "4e", 0, 0.1071, 0.25], ["Sr", "8f", 0.1728, 0.4292, 0.9889], ["Ir", "8f", 0.1608, 0.2296, 0.6273], ["C", "4e", 0, 0.7816, 0.25]], "relaxed_in": "r²SCAN", "starting_structure": "a calculated one from the Alexandria database"}, "ground_state": {"method": "r²SCAN", "program": "dft", "energy_above_hull_meV_per_atom": 26, "magnetic_order": "none"}, "notes_on_the_results": {"notes": ["A reflectance is a flat surface's at normal incidence, and the colour is that of its mirror reflection in daylight. They and ε are means over polarisations. The film is free-standing, and the sunlight is AM1.5G. The sphere is far smaller than the wavelength, and a value for a range is a mean over photon energy. The dip is the lowest clear local minimum from 390 to 750 nm, and its place is only rough.", "The crystal is so anisotropic that the film is calculated from the whole tensor of ε, and not from its mean. The film's value is the daylight that passes through flat grains which are much wider than the wavelength, averaged over all their orientations, for unpolarised light that falls face on. A single crystal 10 nm thick would pass 39 to 50%, depending on its orientation. A film whose grains are far smaller than its thickness would pass 42%, by Bruggeman's effective medium. We haven't tested either model of the grains against a measured film, and grains of a size between them can give a value outside both.", "The free electrons' plasma energy is 3.22 eV (5.1 at 34° from a, 1.7 at 44° from c and 1.5 along b). The plasmon is given for light polarised in the direction in which the crystal conducts best. With the transitions between bands, the lowest plasmon lies at 10.07 eV, where that polarisation's ε₁ rises through zero and ε₂, with the free electrons' part, is 1.7.", "For light polarised in the direction in which the crystal conducts best, the ε₂ of the transitions between bands is already over 1 at 0.3 eV, the lowest energy that is looked at, so no onset is given. A clear window, in which it stays under 1 just above the plasmon, is looked for only where the plasmon lies under 5 eV.", "At 633 nm, by axis, ε is −10 + 12i at 32° from a, 6.8 + 5.9i at 43° from c and 6.9 + 5.3i along b. Depending on the polarisation, the reflectance runs from 27 to 67%, a contrast of 40 points.", "The absorption of a small sphere of it in water has no strong, clear peak between 0.5 and 5 eV, but rises to 86 μm² per μm³ by 5 eV. The sphere's plasmon needs ε₁ near −3.5 and a small ε₂.", "From 0.70 eV to 4.79 eV, ε₁ is negative for one polarisation and positive for another, and that is the widest of several such stretches. But to count as hyperbolic it has to be larger in size than ε₂ in both, and no such range is 0.05 eV wide. Within that stretch it comes nearest at 1.56 eV, where ε is −16 + 16i at 32° from a and 6.1 + 6.5i at 42° from c."]}, "run_times": {"this_property": ["r²SCAN single point with independent-particle optics (12 atoms, 245 k-points, 201 bands, k·p interpolation between the k-points): 78 s on 16 vCPUs (AMD EPYC)."]}}